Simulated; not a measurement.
{"material": "amorphous In₄₃Sn₃₉Zn₁₈ oxide", "family": "amorphous oxide semiconductors", "design": {"base": "In", "second": "Sn", "second_percent": 39, "third": "Zn", "third_percent": 18, "fourth": null, "fourth_percent": 0}, "nominal_atomic_percent": {"In": 16.51, "O": 61.61, "Sn": 14.97, "Zn": 6.91}, "method": "The learned potential PET-MAD-S 1.6 cooled 6 melts of about 100 atoms (starting temperature 3400 to 3900 K) at 74 to 230 K/ps, with its pressure corrected to DFT's, to 45% of their starting temperature, and then to 300 K in a few ps. r²SCAN+rVV10 then relaxed each glass's atoms and volume at 0 K. Springs kept the hot anions from pairing. So fast a quench leaves more disorder than a real glass has, and the composition may really crystallise or unmix. VASP then calculated the cells in r²SCAN+rVV10 at one k-point, without spin. A cell counts as relaxed if no force is over 0.15 eV/Å. A learned potential proposes how the ions follow a strain or a field, and directions in which it slides are pinned. That can leave one cell's modulus a fifth too high. The moduli are Voigt's averages, an upper bound. Neighbours are counted within 1.32 times the cation's usual distance to its three nearest anions, and their means are over the cations. The mean bond length averages each kind of bond's median. The formation energy is from the elements' crystals and molecules, whose runs had their own cutoff and k-meshes, with no correction. The electrons' responses are plain r²SCAN's. ε∞ is from our DFT code, by perturbation theory on a 3×3×3 mesh, with the cells as VASP had relaxed them. The ions' part of κ is VASP's, with Born charges from a finite field at one k-point. The spectrum is VASP's, of independent electrons on a 3×3×3 mesh, with the empty bands raised by HSE06's shift. Tauc's line is fitted where α is 30,000 to 200,000 per cm, and no gap is given where it ends well below the cells' lowest transitions. The index is at 633 nm, from our DFT code's ε∞, with that spectrum's dispersion.", "check_against_measurements": {"summary": "Against measurements on dense films and bulk glasses of oxides and oxynitrides, this method's mean error, and its root-mean-square error in a change, were: density 1% low and 5% (45 cases); Young's modulus 18% low and 21% (29 cases); index 1% high and 3% (34 cases); dielectric constant κ 3% low and 37% (76 cases); Tauc gap 13% low and 23% (31 cases, and 1 with no value). Over amorphous materials of all sorts, they were 1% high and 2% for 50 bond lengths, and 1% high and 13% for 53 coordination numbers. No formation energy or thermal conductivity was compared. Those cases had ε∞ from VASP's finite field at one k-point, so the index and κ with our DFT code's ε∞ haven't been compared with measurements.", "properties": {"density": {"bar": "met", "least_change_taken_as_resolved": "12%"}, "Young's modulus": {"bar": "missed, with an error in a change of 21% (23% among films), against a bar of 11% and 64% for predicting no change", "least_change_taken_as_resolved": "26%"}, "refractive index": {"bar": "missed, with an error in a change of 4.1% among films, against a bar of 3.5% and 19% for predicting no change", "least_change_taken_as_resolved": "7%"}, "dielectric constant κ": {"bar": "missed, with an error in a change of 37% (45% among films), against a bar of 15% and 90% for predicting no change", "least_change_taken_as_resolved": "57%"}, "mean bond length": {"bar": "missed, with an error in a change of 2.7% among films, against a bar of 2% and 22% for predicting no change", "least_change_taken_as_resolved": "4%"}, "mean coordination number": {"bar": "missed, with an error in a change of 13% (15% among films), against a bar of 10% and 69% for predicting no change", "least_change_taken_as_resolved": "17%"}}}, "density_g_per_cm3": {"mean": 6.61, "standard_error": 0.02, "cells": 6}, "youngs_modulus_gpa": {"mean": 114.412, "standard_error": 5.624, "cells": 6}, "refractive_index": {"mean": 2.173, "standard_error": 0.011, "cells": 4}, "static_dielectric_constant": {"mean": 16.067, "standard_error": 0.841, "cells": 4}, "mean_coordination": {"mean": 5.478, "standard_error": 0.016, "cells": 6}, "mean_bond_length_angstrom": {"mean": 2.096, "standard_error": 0.001, "cells": 6}, "formation_energy_ev_per_atom": {"mean": -1.747, "standard_error": 0.006, "cells": 6}, "reuss_lower_bound_on_youngs_modulus_gpa": 102.205, "neighbours": {"In": {"O": {"number": 5.694, "median_distance_angstrom": 2.16}}, "O": {"In": {"number": 1.512, "median_distance_angstrom": 2.16}, "Sn": {"number": 1.404, "median_distance_angstrom": 2.062}, "Zn": {"number": 0.499, "median_distance_angstrom": 1.996}}, "Sn": {"O": {"number": 5.756, "median_distance_angstrom": 2.062}}, "Zn": {"O": {"number": 4.381, "median_distance_angstrom": 1.996}}}, "notes_on_the_results": {"remarks": ["1 of the 6 melts showed Bragg peaks at first, and ended amorphous only when cooled again, faster.", "HSE06's highest filled and lowest empty levels at Γ, which may be a defect's, lie 2.22, 2.33, 2.15, 2.04 eV apart in the cells. It puts the six levels on each side of the gap 1.14 eV further apart, on average, than r²SCAN does.", "No Tauc gap is given, since the fitted line ends below the cells' lowest transitions.", "The cells' own indices are 2.181, 2.141, 2.181, 2.187, and those cells' mean density is 6.621 g/cm³."]}, "run_times": ["r²SCAN response to a field in our DFT code, 4 runs (99 to 104 atoms): 28 to 34 s each on one H100."]}